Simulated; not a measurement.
{"formula": "Sc2CF2", "space_group": "R-3m", "property": "refractive index and optical absorption", "method": {"name": "r²SCAN+rVV10 by independent particles, moved to HSE06's gap, without excitons, local fields, phonons or spin–orbit coupling", "program": "dft", "known_error": "In our tests on 54 crystals with direct gaps over 1.2 eV, it missed the refractive index measured below the gap by 3% on average, while Abbe numbers were about a quarter too high, and absorption near the edge was often only half the measured."}, "notes": ["Local fields would lower the index and the absorption most for light polarised perpendicular to its layers. In our tests on four layered semiconductors, that index less the one within the layers was 0.2 to 0.6 too high, so a large birefringence may be half the real one, and a small one many times too small or of the wrong sign.", "The onsets share the error of HSE06's gap. In our tests on 150 semiconductors to which it gave 1 to 4 eV, HSE06 missed the measured gap by 0.3 eV on average, and was up to about 1 eV too narrow in ionic ones.", "Coordinates of k are in the reciprocal axes of the conventional cell.", "The remaining notes are on the crystal's structure and ground state.", "The gap in r²SCAN+rVV10 is typically 20 to 30% too narrow, by our tests."], "structure": {"cell": {"a": 3.26, "c": 21.147}, "sites": [["Sc", "6c", 0, 0, 0.3931], ["C", "3a", 0, 0, 0], ["F", "6c", 0, 0, 0.2204]], "relaxed_in": "r²SCAN+rVV10", "starting_structure": "a calculated one from the Alexandria database"}, "values": {"refractive_index_at_long_wavelengths": 2.5, "electronic_permittivity": 6.23, "refractive_index_at_589_nm": 3.03, "refractive_index_at_589_nm_by_polarisation": {"across c": 3.3, "along c": 2.4}, "birefringence_at_long_wavelengths": 0.367, "birefringence_at_589_nm": 0.902, "abbe_number": null, "onset_of_direct_absorption_at_1_per_μm_eV": 2.33, "onset_above_band_gap_eV": 0.51, "onset_of_direct_absorption_at_10_per_μm_eV": 2.36, "direct_absorption_at_589_nm_per_μm": 0, "efficiency_of_an_ideal_solar_cell_0.5_μm_thick_by_direct_absorption_percent": 11.7}, "ground_state": {"method": "r²SCAN+rVV10", "program": "dft", "energy_above_hull_meV_per_atom": 21, "magnetic_order": "none"}, "notes_on_the_results": {"notes": ["Every transition is moved up by 0.67 eV, which makes the least direct gap 2.33 eV, as in HSE06. The band gap in HSE06 is 1.82 eV, and without phonons nothing is absorbed between the two.", "The transition across r²SCAN+rVV10's least direct gap, at the zone-boundary point k = (0, 0.5, 1), is allowed: its Kane energy 2|p|²/m is 1.38 eV, as a mean over polarisations (2.1 across c and 0.00 along c).", "Some polarisation reaches 1 per μm at 2.33 eV, and at 2.96 eV all of them do, a spread of 0.62 eV. By axis, it is first reached at 2.33 eV across c and 2.96 eV along c.", "Up to 9 eV, the mean ε₂, smoothed by 0.1 eV, has peaks of 7.2 at 2.6 eV and 11 at 6.7 eV.", "The mean index rises by 0.2881 from 656 to 486 nm, for an Abbe number of 7.1, which doesn't count, since the crystal absorbs at or near those wavelengths.", "Sunlight (AM1.5G) offers 19.1 mA/cm² above the band gap of 1.82 eV, of which a film 500 nm thick on a mirror, with no reflection at its front, absorbs 8.5 by direct transitions. With only the radiative loss of a perfect absorber with that gap, a film's efficiency would be 11.7%. With so indirect a gap a real film also absorbs with a phonon's help, as silicon does, and could be far more efficient.", "The remaining notes are on the crystal's structure and ground state.", "The crystal's relaxation began in space group C2/m with 5 atoms in the primitive cell, and ended within 0.03 Å of the higher symmetry of space group R-3m.", "The crystal lies 21 meV per atom above another structure of this formula, one from our own calculations in space group P-3m1."]}, "run_times": {"this_property": ["HSE06 single point with band energies (5 atoms, 256 k-points, bands at 2 k-points): 11 s on 16 vCPUs (AMD EPYC).", "r²SCAN+rVV10 single point with independent-particle optics (5 atoms, 300 k-points, 75-point k-mesh for the optics, 46 bands, k·p interpolation between the k-points): 30 s on 4 vCPUs (AMD EPYC).", "r²SCAN+rVV10 single point with independent-particle optics (5 atoms, 300 k-points, 1 k-point for the optics, 18 empty bands): 11 s on 4 vCPUs (AMD EPYC).", "Together these used 5.7 vCPU-minutes."]}}